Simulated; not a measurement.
{"subject": "Segregation of S in place of Al to the Σ5 (210)[001] symmetric tilt boundary of NiAl (CsCl type)", "series": ["Guests in place of Al at the Σ5 (210)[001] symmetric tilt boundary of NiAl (CsCl type), in which the guest changes", "S in place of Al at the grain boundaries of NiAl (CsCl type), in which the boundary changes"], "method": "Plane-wave PAW r²SCAN, at a cutoff of 480 eV, with no spin–orbit coupling, zero-point energy or entropy. The periodic cell has 176 sites and one guest for every 0.73 nm² of the boundary, 8.6 Å from its images. Its size is fixed, and its second boundary, whose atoms are held, is 14.4 Å away. The learned potential PET-MAD proposed forms at the boundary from 42 starts. r²SCAN relaxed 6 of those forms, mostly the likeliest to be lowest. The perfect crystal, in a cell of 128 sites, was searched likewise. Throughout, the perfect crystal included, the guest replaces one Al atom. It may prefer another sort of site, which isn't compared here. A guest beside a vacancy wasn't tried, and a large one may lie lower there. Relaxations ran to 0.015 eV/Å, looser than the program's default, on 5 k-points with a Gaussian smearing of 0.25 eV. Each energy is a single point on 27 k-points, at a smearing of 0.15 eV, with a search for lower electronic states, extrapolated to no smearing. In those the program solves a few k-points and interpolates to the rest, which isn't its default, and the search's trials take a coarser mesh. The other cells' meshes are about as dense. The other methods are such single points on r²SCAN's lowest structures, scaled to their own volume of NiAl: PBEsol (360 eV, lengths × 0.9993) and RPBE (360 eV, lengths × 1.0186). Neighbours are an element's atoms up to 1.25 times as far as its nearest. A segregation energy is a form's energy less that of the guest's lowest form in the perfect crystal, so a negative one means that the boundary binds it. Whether the guest would dissolve or precipitate isn't tested.", "known_errors": "In our tests on 6 cases in conducting compounds, twice the area moved the lowest segregation energy by 0.03 eV on average (3% of the mean size, and at most 0.05 eV), and the change in the work of separation by 0.02 eV on average (2% of the mean size, and at most 0.03 eV). Harder searches on other potentials found a form over 0.05 eV lower, in the bulk or at the boundary, in 1 of 20 random cases, and on the faces in 1 of 20. The wider cells were of NiAl, RuAl and TiN, the searches were in those, ZrN and TaN, and neither had a silicide or an antisite.", "lab_check": "Too few measurements could be compared to pass or fail our segregation energies in conducting compounds. Against the only one, a loosely measured free energy in NiAl, r²SCAN bound the guest too strongly, by 438% of the measured size.", "clean_boundary": {"method": "r²SCAN", "crystal": "CsCl type", "sigma": 5, "disorientation_deg": 36.87, "energy_J_m2": 1.189, "excess_volume_A": 0.34, "work_of_separation_J_m2": 3.28, "roomiest_hole_radius_A": 1.98, "roomiest_hole_radius_in_the_bulk_A": 1.6, "repeat_in_coincidence_cells": 1, "found_by": "A search of 932 trials on interatomic potentials, ranked by the learned PET-MAD, varied the grains' slide, the boundary's number of atoms and its repeat, at the crystal's composition. r²SCAN relaxed the lowest candidates, and this is the lowest of those that ended soundly, or the simplest that ties with it."}, "in_the_perfect_crystal": [{"form": "in place of Al", "r²SCAN": {"site_without_the_guest": {"neighbours": "8 Ni at a mean 2.48 Å and 6 Al at a mean 2.86 Å", "Voronoi_volume_A3": 11.7}, "guest_to_neighbours_A": {"Ni": [2.27, 2.29, 2.41, 2.43, 2.45, 2.47, 2.69, 2.74], "Al": [2.77, 2.79, 2.9, 2.95, 3.06, 3.07]}, "guest_Voronoi_volume_A3": 11.6, "largest_move_of_the_host_A": 0.08, "guest_Bader_charge_e": -0.79}}], "at_the_boundary": [{"form": "in place of Al, 0.8 Å from the plane (the roomiest site)", "such_places_per_nm2": 5.45, "r²SCAN": {"site_without_the_guest": {"neighbours": "6 Ni at a mean 2.47 Å and 8 Al at a mean 3.08 Å", "Voronoi_volume_A3": 13.7}, "guest_to_neighbours_A": {"Ni": [2.22, 2.22, 2.35, 2.41, 2.41, 2.42], "Al": [2.8, 2.92, 2.92, 3.13, 3.26, 3.26]}, "guest_Voronoi_volume_A3": 12.9, "largest_move_of_the_host_A": 0.18, "guest_Bader_charge_e": -0.8, "segregation_energy_eV": -1.9}}, {"form": "in place of Al, 0.8 Å from the plane", "such_places_per_nm2": 5.45, "r²SCAN": {"site_without_the_guest": {"neighbours": "6 Ni at a mean 2.48 Å and 8 Al at a mean 2.97 Å", "Voronoi_volume_A3": 13.6}, "guest_off_that_site_A": 0.42, "guest_to_neighbours_A": {"Ni": [2.23, 2.23, 2.29, 2.29, 2.43, 2.43], "Al": [2.74, 2.79, 2.98, 2.98, 3.38, 3.38, 3.39, 3.39]}, "guest_Voronoi_volume_A3": 12.7, "largest_move_of_the_host_A": 0.11, "guest_Bader_charge_e": -0.81, "segregation_energy_eV": -1.13}}, {"form": "in place of Al, 1.9 Å from the plane", "such_places_per_nm2": 5.45, "r²SCAN": {"site_without_the_guest": {"neighbours": "7 Ni at a mean 2.51 Å and 7 Al at a mean 2.95 Å", "Voronoi_volume_A3": 13.3}, "guest_off_that_site_A": 0.35, "guest_to_neighbours_A": {"Ni": [2.24, 2.24, 2.32, 2.32, 2.52, 2.52], "Al": [2.81, 2.82, 2.95, 2.96, 3.22, 3.39, 3.39]}, "guest_Voronoi_volume_A3": 12.8, "largest_move_of_the_host_A": 0.1, "guest_Bader_charge_e": -0.81, "segregation_energy_eV": -0.95}}, {"form": "in place of Al, 2.1 Å from the plane", "such_places_per_nm2": 5.45, "r²SCAN": {"site_without_the_guest": {"neighbours": "8 Ni at a mean 2.46 Å and 7 Al at a mean 3.09 Å", "Voronoi_volume_A3": 11.9}, "guest_off_that_site_A": 0.41, "guest_to_neighbours_A": {"Ni": [2.15, 2.15, 2.38, 2.39, 2.4, 2.41], "Al": [2.8, 2.99, 3.0, 3.13, 3.25, 3.41, 3.41]}, "guest_Voronoi_volume_A3": 11.8, "largest_move_of_the_host_A": 0.17, "guest_Bader_charge_e": -0.7, "segregation_energy_eV": -0.72}}, {"form": "in place of Al, 3.4 Å from the plane (the tightest site)", "such_places_per_nm2": 5.45, "r²SCAN": {"site_without_the_guest": {"neighbours": "8 Ni at a mean 2.46 Å and 6 Al at a mean 2.87 Å", "Voronoi_volume_A3": 11.5}, "guest_off_that_site_A": 0.39, "guest_to_neighbours_A": {"Ni": [2.21, 2.22, 2.22, 2.22, 2.34, 2.35], "Al": [2.64, 2.87, 2.97, 2.98, 3.14, 3.21]}, "guest_Voronoi_volume_A3": 10.9, "largest_move_of_the_host_A": 0.19, "guest_Bader_charge_e": -0.83, "segregation_energy_eV": -0.46}}, {"form": "in place of Al, 3.5 Å from the plane", "such_places_per_nm2": 5.45, "r²SCAN": {"site_without_the_guest": {"neighbours": "8 Ni at a mean 2.46 Å and 6 Al at a mean 2.88 Å", "Voronoi_volume_A3": 11.5}, "guest_off_that_site_A": 0.31, "guest_to_neighbours_A": {"Ni": [2.25, 2.25, 2.29, 2.3, 2.35, 2.35, 2.76, 2.76], "Al": [2.68, 2.93, 2.93, 2.97, 3.12, 3.19]}, "guest_Voronoi_volume_A3": 11.0, "largest_move_of_the_host_A": 0.2, "guest_Bader_charge_e": -0.81, "segregation_energy_eV": -0.24}}], "lowest_form": {"segregation_energy_eV": {"r²SCAN": -1.9, "PBEsol": -1.64, "RPBE": -1.56}, "agreement": "The methods agree on the sign. In r²SCAN, PBEsol and RPBE the boundary binds the guest. They span 0.34 eV, or 18% of the largest."}, "cohesion": {"method": "The cell is parted at the weakest cut that was found for the clean boundary (others may be as weak) by 13 Å of vacuum, with a dipole correction, and relaxed. The change in the work of separation is the guest's energy on the faces less that in its lowest form at the boundary (Rice and Wang's measure), so a positive one strengthens it and a negative one embrittles it. This is ideal brittle parting, with no plasticity, and it matters only as far as the guest gathers there. r²SCAN relaxed 3 of the potential's forms on the faces.", "lab_check": "Too few measurements could be compared to pass or fail our changes to cohesion in conducting compounds. r²SCAN had the right sign for 0 of 2 guests that mechanical tests find to strengthen NiAl's boundaries, or for 2 of 2 with the guest left where the cut finds it. No other compound was checked.", "doubts": ["Some of these results are doubtful; see the notes after them."], "with_the_guest_in_its_lowest_form_on_or_just_under_either_face": {"form": "0.6 Å beyond the outermost plane of a face that ends in Al and Ni, with one Al site left empty on the other face", "r²SCAN": {"site_without_the_guest": {"neighbours": "4 Ni at a mean 2.40 Å and 4 Al at a mean 2.86 Å"}, "guest_to_neighbours_A": {"Ni": [2.21, 2.21, 2.3, 2.3], "Al": [2.71, 3.06]}, "largest_move_of_the_host_A": 0.14, "guest_Bader_charge_e": -0.75, "change_in_work_function_eV": 0.1, "segregation_energy_eV": -3.95}, "change_in_work_of_separation_eV_per_guest": {"r²SCAN": -2.05, "PBEsol": -1.85, "RPBE": -1.97}, "at_this_coverage": {"r²SCAN": {"J_m2": -0.45, "percent_of_the_clean_work": -13.7}}, "agreement": "The methods agree on the sign. In r²SCAN, PBEsol and RPBE it lowers the work of separation of the boundary. They span 0.20 eV, or 10% of the largest."}, "with_the_guest_left_where_that_cut_finds_it": "the same form", "notes_on_the_results": {"doubts": ["In r²SCAN, on the faces, the cell without the guest is magnetic, which may be an artefact."]}}, "structure": {"about": "The lowest form at the boundary, relaxed in r²SCAN, in Å, from the guest outwards. The boundary is normal to z.", "cell": [[5.728, 6.404, 0.0], [-5.728, 6.404, 0.0], [0.0, 0.0, 28.848]], "atoms": "S 0.00 0.00 0.00; Ni -1.40 -1.54 0.77; Ni 1.41 -1.53 0.77; Ni 0.00 0.53 -2.29; Ni -1.39 0.97 1.72; Ni 1.39 0.97 1.72; Ni 0.00 -2.09 -1.21; Al 0.00 -0.98 2.62; Al -2.91 0.23 -0.14; Al 2.91 0.23 -0.14; Al 0.00 2.94 1.05; Al -1.48 2.41 -1.63; Al 1.49 2.41 -1.62; Al -1.45 -1.35 -3.00; Al 1.45 -1.35 -3.00; Al 0.00 -3.54 1.03; Ni -2.83 -2.09 -1.20; Ni 2.84 -2.09 -1.20; Ni -2.88 0.56 -2.47; Ni 2.88 0.56 -2.47; Al -2.86 -0.94 2.55; Al 2.87 -0.94 2.55; Al 0.00 1.60 3.71; Al -2.86 2.89 1.02; Al 2.86 2.89 1.02; Ni 0.00 4.25 -1.18; Ni -1.44 -2.93 3.05; Ni 1.45 -2.93 3.05; Al -1.41 -4.01 -1.62; Al 1.42 -4.01 -1.62; Ni -4.27 -1.55 0.75; Ni 4.28 -1.55 0.75; Al -1.40 1.19 -4.26; Al 1.41 1.19 -4.26; Ni -1.44 -0.29 4.43; Ni 1.44 -0.29 4.43; Ni 0.00 3.08 -3.57; Ni -4.28 0.99 1.78; Ni 4.28 0.99 1.78; Ni -1.42 3.49 3.06; Ni 1.43 3.49 3.06; Ni 0.00 -3.28 -3.61; Al -2.84 1.60 3.70; Al 2.85 1.60 3.70; Ni 0.00 -0.73 -4.91; Al -4.30 -1.37 -2.97; Al 4.30 -1.37 -2.97; Al 0.00 -2.25 5.03; Ni -2.86 3.10 -3.61; Ni 2.87 3.10 -3.61; Ni -2.87 -0.72 -4.91; Ni 2.88 -0.72 -4.91; Al 0.00 5.47 2.53; Al 0.00 -4.79 3.72; Ni -4.29 -0.27 4.41; Ni 4.29 -0.27 4.41; Al -2.87 -2.24 5.01; Al 2.87 -2.24 5.01; Al 0.00 -6.20 -0.12; Al -4.30 1.21 -4.31; Al 4.30 1.21 -4.31; Ni -1.43 2.26 5.62; Ni 1.43 2.26 5.62; Al -1.43 -2.64 -5.55; Al 1.44 -2.64 -5.55; Al 0.00 0.33 6.33; Ni 0.00 -5.84 -2.47; Ni 0.00 1.85 -6.16; Al 0.00 4.17 5.01; Al -1.42 3.76 -5.53; Al 1.43 3.76 -5.53; Al -2.86 0.33 6.33; Al 2.87 0.33 6.33; Al -1.43 -0.08 -6.84; Al 1.43 -0.08 -6.84; Ni -2.85 1.86 -6.17; Ni 2.85 1.86 -6.17; Ni -1.44 -4.15 5.63; Ni 1.44 -4.15 5.63; Ni -1.43 -1.62 6.96; Ni 1.44 -1.62 6.96; Ni 0.00 5.69 -4.91; Ni 0.00 -4.54 -6.20; Ni 0.00 -2.01 -7.48; Al -4.29 -0.07 -6.85; Al 4.30 -0.07 -6.85; Al 0.00 2.87 7.58; Ni -2.87 -2.00 -7.47; Ni 2.87 -2.00 -7.47; Al 0.00 -3.54 7.58; Ni -1.43 0.94 8.24; Ni 1.44 0.94 8.24; Ni -1.43 4.79 6.95; Ni 1.43 4.79 6.95; Al -1.42 2.47 -8.10; Al 1.43 2.47 -8.10; Al -2.86 2.87 7.58; Al 2.86 2.87 7.58; Ni 0.00 4.41 -7.46; Al 0.00 -6.07 6.32; Ni 0.00 0.53 -8.79; Al 0.00 -0.97 8.88; Al -1.44 -3.94 -8.10; Al 1.45 -3.94 -8.10; Ni -2.85 0.54 -8.79; Ni 2.86 0.54 -8.79; Ni -4.29 0.94 8.24; Ni 4.30 0.94 8.24; Al -2.86 -0.97 8.88; Al 2.87 -0.97 8.88; Al -1.43 -1.37 -9.41; Al 1.44 -1.37 -9.41; Ni -1.43 -2.88 9.51; Ni 1.44 -2.88 9.51; Al 0.01 1.59 10.12; Ni -1.43 3.52 9.52; Ni 1.44 3.52 9.52; Al 0.00 5.44 8.88; Al -4.29 -1.37 -9.40; Al 4.30 -1.37 -9.40; Ni 0.01 3.09 -10.01; Ni 0.01 -3.31 -10.01; Ni 0.01 -5.87 -8.79; Al -2.86 1.59 10.12; Al 2.87 1.59 10.12; Ni -2.85 3.09 -10.01; Al -1.42 1.19 -10.70; Ni 2.86 3.09 -10.01; Al 1.44 1.19 -10.70; Ni -1.43 -0.29 10.83; Ni 1.44 -0.29 10.83; Al 0.01 -4.81 10.12; Ni 0.01 -0.68 -11.35; Al -4.29 1.19 -10.70; Al 4.30 1.19 -10.70; Ni -4.29 -0.29 10.83; Ni 4.30 -0.29 10.83; Al 0.01 -2.24 11.45; Ni -2.86 -0.68 -11.35; Ni 2.87 -0.68 -11.35; Al -2.86 -2.24 11.45; Al 2.87 -2.24 11.45; Al 0.01 4.17 11.45; Ni -1.43 2.24 11.96; Ni 1.44 2.24 11.96; Al -1.43 -2.66 -11.89; Al 1.44 -2.66 -11.89; Al -1.43 3.74 -11.89; Al 1.44 3.74 -11.89; Ni 0.01 5.72 -11.35; Ni -1.43 -4.16 11.96; Ni 1.44 -4.16 11.96; Ni 0.01 1.82 -12.64; Al 0.01 0.43 12.82; Ni -2.86 1.82 -12.64; Ni 2.87 1.82 -12.64; Al -2.86 0.43 12.82; Al 2.87 0.43 12.82; Ni -1.43 -1.48 13.23; Ni 1.44 -1.48 13.23; Ni 0.01 -4.59 -12.64; Al -1.43 -0.08 -13.39; Al 1.44 -0.08 -13.39; Ni 0.01 -2.02 -13.67; Ni -4.29 -1.48 13.23; Ni 4.30 -1.48 13.23; Al -4.29 -0.08 -13.39; Al 4.30 -0.08 -13.39; Ni -2.86 -2.02 -13.67; Ni 2.87 -2.03 -13.67; Al 0.01 -5.98 12.82; Ni 0.01 4.38 -13.67; Al -1.43 2.60 14.32; Al 1.44 2.60 14.32; Al -1.43 -3.81 14.32; Al 1.44 -3.81 14.32"}, "run_times": ["relaxations with the learned potential PET-MAD, which propose the guest's sites, 3 runs (128 to 176 atoms): 101 to 276 s each on 16 vCPUs (AMD EPYC).", "r²SCAN relaxation, 10 runs (128 to 176 atoms): 86 to 483 s each on 8 vCPUs (AMD EPYC, Intel Xeon).", "r²SCAN single point, with a search for lower electronic states, in the DFT code, 4 runs (128 to 176 atoms): 30 to 138 s each on one H200.", "PBEsol stresses of the perfect crystal, for its lattice, in the DFT code (2 atoms): 5 s on 16 vCPUs (AMD EPYC).", "PBEsol single point, with a search for lower electronic states, in the DFT code, 2 runs (128 to 176 atoms): 18 to 36 s each on one H100.", "PBEsol single point, with a search for lower electronic states, in the DFT code, 2 runs (128 to 176 atoms): 56 to 279 s each on 16 vCPUs (AMD EPYC).", "RPBE stresses of the perfect crystal, for its lattice, in the DFT code (2 atoms): 7 s on 16 vCPUs (AMD EPYC).", "RPBE single point, with a search for lower electronic states, in the DFT code (128 atoms): 20 s on one H100.", "RPBE single point, with a search for lower electronic states, in the DFT code, 2 runs (128 to 176 atoms): 88 to 581 s each on 16 vCPUs (AMD EPYC).", "r²SCAN single point, with a search for lower electronic states, in the DFT code, 7 runs (176 atoms): 561 to 1,224 s each on 16 vCPUs (AMD EPYC).", "PBEsol single point, with a search for lower electronic states, in the DFT code, 2 runs (176 atoms): 21 to 28 s each on one H200.", "RPBE single point, with a search for lower electronic states, in the DFT code, 3 runs (176 atoms): 21 to 34 s each on one H200.", "r²SCAN relaxation (176 atoms): 12 s on one H100.", "r²SCAN relaxation, 3 runs (176 atoms): 183 to 296 s each on 16 vCPUs (AMD EPYC).", "r²SCAN relaxation (176 atoms): 22 s on one H200."]}